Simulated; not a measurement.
{"fragment": "cyclo[CH2CH2CH2CHCH]", "formula": "C5H8", "face": "W(110)", "about": "Part of a network of reactions for the thermal atomic layer deposition of W on itself. The slab was cut from the crystal at rev-vdW-DF2's lattice (a = 3.172 Å), and is 6.7 Å thick, with its lowest 50% of atoms held. In rev-vdW-DF2's tests of this slab with Cl, CO and an adatom, a finer k-mesh than the energies' moved an energy of adsorption by up to 0.04 eV (2.1%), a wider cell (where the site was the same) by 0.010 eV (0.5%), and more held layers by 0.02 eV (0.8%), where the percentages are of those energies' mean size.", "method": "Plane-wave PAW DFT. rev-vdW-DF2 made the structures and vibrations, from starts that learned potentials proposed, and r²SCAN+rVV10, optB88-vdW and RPBE are single points on those structures. optB88-vdW is close kin to rev-vdW-DF2, so their agreement shows little, and RPBE has no dispersion, so it binds large fragments too weakly. A star marks what is adsorbed. Each fragment is alone in its cell on a clean face, where a film that grows is crowded and rough. Energies are electronic, with no zero-point energy unless they say so. The slab is W64, with its lowest 32 atoms held, in a cell of 1.14 nm² by 25 Å, with a dipole correction. Its k-mesh is 3×3 for structures and 3×3 for energies, which are extrapolated from a Gaussian smearing of 0.2 eV. Each energy had a search for lower electronic states. rev-vdW-DF2's also tested for a magnet, and the other methods have spin only where it found one. Free molecules and solids were relaxed in rev-vdW-DF2 too, in cells and meshes of their own, and each method has one cutoff for them and the slab. Atoms count as bonded within 1.22 times the sum of their covalent radii plus 0.1 Å, and hollows of different stacking aren't told apart. Wavenumbers are with the slab held still, so by the reduced mass the stretch of a bond to one of its atoms is too low, by up to about half where that atom is much the lighter.", "search": "The learned potential PET-MAD relaxed 112 starts, which were made by docking it at random sites. It then tried 96 changes to the lowest. Another learned potential relaxed 144 more starts. DFT relaxed 5 of the proposed structures.", "known_errors": ["Against 9 binding energies of H, O and small molecules on Ru, Rh and Ir, derived from measurements, the mean absolute error was 0.33 eV (29% of the mean size) in rev-vdW-DF2, 0.49 (43%) in r²SCAN+rVV10, 0.33 (29%) in optB88-vdW and 0.29 (25%) in RPBE. In rev-vdW-DF2, all of them were too strong. RPBE's error is mostly that of NH₃ and two alkanes, which it binds too weakly or not at all. In rev-vdW-DF2, 7 differences between them of over 0.2 eV (0.61 on average) were 25% off, and 100% had the right sign. So rev-vdW-DF2 missed our pass mark (0.2 eV and 25%, with differences under 50% off and 85% right in sign). Trends between faces are barely tested. No measured case had a halogen, a precursor or a large ligand, or was on Mo or a compound.", "A random 75 early fragments were searched again, about three times as hard and from another seed. In rev-vdW-DF2 that found a state over 0.1 eV lower (3% of a mean formation energy) in 6 of them, by at most 0.8 eV. The larger ones among them had had about 50 to 65 starts on PET-MAD, where later ones have 112."], "first_starts_that_became_something_else_on_PET-MAD": {"cyclo[CCCH2CH2CH2]* + 2 H*": 5, "cyclo[CCH2CH2CH2CH]* + H*": 2}, "adsorption_energy_eV": {"reaction": "cyclo[CH2CH2CH2CHCH](g) → cyclo[CH2CH2CH2CHCH]*", "rev-vdW-DF2": -1.94, "r²SCAN+rVV10": -2.31, "optB88-vdW": -1.79, "RPBE": -0.69, "range": "1.62 eV, 96% of their mean size (0.52 eV without RPBE)", "signs": "agree"}, "formation_energy_eV": {"reaction": "5 CH4(g) → cyclo[CH2CH2CH2CHCH]* + 6 H2(g)", "rev-vdW-DF2": 2.86, "r²SCAN+rVV10": 3.11, "optB88-vdW": 3.01, "RPBE": 4.69, "range": "1.83 eV, 54% of their mean size (0.25 eV without RPBE)", "signs": "agree"}, "desorption": {"about": "Whole, by detailed balance with an ideal gas, assuming that every collision sticks with no barrier, on 15 sites a nm². It may react sooner. The adsorbate's atoms vibrate harmonically on a rigid slab, with imaginary modes and those under 50 cm⁻¹ raised to that, which understates the entropy of what is loosely bound.", "°C": [200, 300, 400], "rev-vdW-DF2_zero_point_change_on_adsorbing_eV": -0.07, "free_energy_of_adsorption_at_10_Pa_eV": {"rev-vdW-DF2": [-0.65, -0.36, -0.09], "r²SCAN+rVV10": [-1.02, -0.73, -0.45], "optB88-vdW": [-0.49, -0.21, 0.07], "RPBE": [0.61, 0.89, 1.17]}, "log10_rate_constant_per_s": {"rev-vdW-DF2": [-2.9, 0.7, 3.3], "r²SCAN+rVV10": [-6.8, -2.5, 0.5], "optB88-vdW": [-1.3, 2.1, 4.4], "RPBE": [10.5, 11.8, 12.7], "range": [17.3, 14.3, 12.2], "range_without_RPBE": [5.5, 4.6, 3.9]}}, "in_rev-vdW-DF2": {"bonded": "C to 3 W; H to 1 W (×2); C to 2 W", "bonds_to_the_slab_Å": {"C1–W(s)": [2.36, 2.41, 2.46], "H2–W(s)": [1.96], "C3–W(s)": [2.17, 2.48], "H4–W(s)": [2.04]}, "own_bonds_Å": {"C1–H2": 1.18, "C1–C3": 1.53, "C3–H4": 1.16, "C3–C5": 1.54, "C5–C8": 1.54, "C1–C11": 1.55, "C8–C11": 1.54}, "bader_charge_e": -0.84, "bader_charges_e": {"C1": -0.47, "C3": -0.37, "C5": 0.05, "C8": 0.04, "C11": 0.03}, "work_function_eV": {"clean": 5.02, "with_it": 4.3}, "d_band_centre_of_the_bonded_atoms_when_clean_eV": 0.0, "largest_move_of_a_slab_atom_Å": 0.1, "wavenumbers_cm-1": "82 102 146 191 212 255 330 465 559 657 814 829 845 864 884 899 995 1008 1021 1045 1100 1146 1192 1255 1258 1286 1339 1410 1414 1417 1434 2062 2308 2857 2901 2914 2936 2980 2999", "poses_and_their_eV_above_it_on_the_structures_mesh": [["C to 3 W; H to 1 W (×2); C to 2 W", 0.0], ["C to 2 W (×2); H to 1 W (×2)", 0.07], ["C to 2 W (×2); C to 1 W (×2); H to 1 W (×2)", 0.17], ["C to 2 W (×2); H to 1 W (×2)", 0.17]], "structure_Å": "C1 0.00 0.00 1.75; H2 -0.91 -0.74 1.91; C3 -0.56 1.41 1.91; H4 -1.71 1.37 2.02; C5 0.00 1.98 3.23; H6 -0.72 1.81 4.04; H7 0.19 3.07 3.18; C8 1.28 1.16 3.46; H9 2.11 1.59 2.88; H10 1.58 1.14 4.52; C11 0.96 -0.25 2.93; H12 0.45 -0.86 3.69; H13 1.89 -0.80 2.66; W(s) -1.28 -0.93 -0.01; W(s) 1.48 -0.87 0.05; W(s) 0.54 1.70 0.05; W(s) -2.20 1.76 0.08"}, "run_times": ["a search for a fragment's poses with the learned potential PET-MAD (77 atoms): 264 s on 16 vCPUs (AMD EPYC).", "relaxations with a learned potential, and not DFT (77 atoms): 22 s on one shared H100.", "rev-vdW-DF2 relaxation of a slab, 6 runs (64 to 77 atoms): 78 to 558 s each on 16 vCPUs (AMD EPYC, Intel Xeon).", "rev-vdW-DF2 single point on a slab, with a search for lower electronic states, 4 runs (64 to 77 atoms): 122 to 679 s each on 16 vCPUs (AMD EPYC, Intel Xeon).", "r²SCAN+rVV10 single point on a slab, with a search for lower electronic states, 2 runs (64 to 77 atoms): 151 to 164 s each on 16 vCPUs (AMD EPYC).", "optB88-vdW single point on a slab, with a search for lower electronic states, 2 runs (64 to 77 atoms): 45 to 82 s each on 16 vCPUs (AMD EPYC).", "RPBE single point on a slab, with a search for lower electronic states, 2 runs (64 to 77 atoms): 29 to 84 s each on 16 vCPUs (AMD EPYC, Intel Xeon).", "rev-vdW-DF2 force constants of an adsorbate by finite differences in the DFT code, 3 runs (77 atoms): 763 to 1,106 s each on 16 vCPUs (AMD EPYC, Intel Xeon)."]}